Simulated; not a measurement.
{"formula": "PrPd2Ga", "space_group": "Pnma", "property": "Bader charges", "method": {"name": "r²SCAN, with Bader's analysis of the density", "program": "our DFT code", "known_error": "In our tests on ten compounds of lanthanides with 4f in the core, our DFT code's charge on the lanthanide was 0.03 to 0.08 e higher than VASP's, and no other element's differed by more."}, "notes": ["A Bader charge is not an oxidation state: in a salt it's usually smaller, and in an alloy it also counts how the atoms share the space.", "Our own script averages the atoms' charges, and gives any maximum of the density on a bond between two like atoms of a non-metal or metalloid to those atoms.", "Electrons between the atoms, as in an electride, count as an atom's unless the density has a maximum there.", "The remaining notes are on the crystal's structure and ground state.", "Pr is calculated as trivalent, with its 4f electrons held in the core, so their moment and levels are left out. Its PAW file is pslibrary's, regenerated with an added f projector that was set by agreement with VASP."], "structure": {"cell": {"a": 7.605, "b": 7.089, "c": 5.764}, "sites": [["Pr", "4c", 0.0344, 0.25, 0.1491], ["Pd", "8d", 0.1761, 0.0537, 0.5891], ["Ga", "4c", 0.3794, 0.25, 0.8498]], "relaxed_in": "r²SCAN", "starting_structure": "a calculated one from the Materials Project"}, "values": {"mean_charges_e": {"Pr": 1.56, "Pd": -0.84, "Ga": 0.12}, "mean_basin_volumes_Å3": {"Pr": 20.1, "Pd": 21.2, "Ga": 15.1}}, "ground_state": {"method": "r²SCAN", "program": "our DFT code", "energy_above_hull_meV_per_atom": 0, "magnetic_order_without_4f_moments": "none"}, "run_times": {"this_property": ["Our DFT code, r²SCAN single point with Bader charges (16 atoms, 300 k-points): 29 s on 16 vCPUs (AMD EPYC)."]}}